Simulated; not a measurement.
{"formula": "CuAlI2Br2", "space_group": "C2", "property": "Bader charges", "method": {"name": "r²SCAN+rVV10, with Bader's analysis of the density", "program": "our DFT code", "known_error": "In our tests on over 100 crystals, our DFT code's and VASP's mean charges of an element differed by 0.01 e in the median, and by about 0.3 e at most, in perchlorates, where our DFT code's match a calculation with all the electrons."}, "notes": ["A Bader charge is not an oxidation state: in a salt it's usually smaller, and in an alloy it also counts how the atoms share the space.", "Our own script averages the atoms' charges, and gives any maximum of the density on a bond between two like atoms of a non-metal or metalloid to those atoms.", "The values leave out spin–orbit coupling.", "The remaining notes are on the crystal's structure and ground state.", "r²SCAN binds monovalent Cu in halides too weakly against divalent Cu and the metal, by 0.3 to 0.5 eV for each Cu atom in our tests against measurement. So it makes the real CuCl, CuBr and CuI unstable, and halides with less Cu too stable.", "r²SCAN+rVV10 puts Cu's and Ag's filled d levels too high, so such a compound's gap is typically 1 to 2 eV too narrow, and can close."], "structure": {"cell": {"a": 8.451, "b": 10.885, "c": 5.879, "beta": 134.63}, "sites": [["Cu", "2a", 0, 0, 0], ["Al", "2b", 0, 0.2431, 0.5], ["I", "4c", 0.2438, 0.3752, 1.0025], ["Br", "4c", 0.2278, 0.1256, 0.4949]], "relaxed_in": "r²SCAN+rVV10", "starting_structure": "a calculated one from the Open Quantum Materials Database"}, "values": {"mean_charges_e": {"Cu": 0.46, "Al": 2.27, "I": -0.62, "Br": -0.74}, "mean_basin_volumes_Å3": {"Cu": 16.3, "Al": 6.1, "I": 46.8, "Br": 38.2}}, "ground_state": {"method": "r²SCAN+rVV10", "program": "our DFT code", "energy_above_hull_meV_per_atom": 26, "magnetic_order": "none"}, "run_times": {"this_property": ["Our DFT code, r²SCAN+rVV10 single point with Bader charges (6 atoms, 200 k-points): 49 s on 4 vCPUs (Intel Xeon)."]}}